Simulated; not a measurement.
{"formula": "Ce2Ru3Ge5", "space_group": "Ibam", "property": "relaxed structure and formation energy", "method": {"name": "r²SCAN", "program": "dft", "known_error": "On alloys and other crystals with few anions or none in our tests, it missed measured formation enthalpies by 0.05 eV per atom and volumes by 1.5% on average. Its competing phases and elements may have used any of our builds. Put on one zero, their energies agreed within 0.13 meV per atom in nine of ten, but about one magnetic run in fifty ended in another state."}, "notes": ["A learned potential took the relaxation's first steps, and DFT finished it. No distortion of lower symmetry was looked for, except any that an order of spins or orbitals brings, so the crystal may be unstable against one.", "The hull is built from a list of measured and predicted phases of these elements, in the same method. Most of those were relaxed by a learned potential and then loosely by DFT, which in a few left the potential's cell as it was.", "In our tests the cohesive energies of 22 transition metals missed by 0.4 eV per atom on average, and a compound carries its elements' errors in proportion.", "The states at the Fermi level are averaged over about 0.1 eV.", "A label such as Ru1 counts that element's sites, in the structure's order.", "The formation energy is relative to fcc Ce, hcp Ru and diamond Ge.", "r²SCAN leaves the 4f electron of trivalent Ce at the Fermi level, which can make an insulator a metal. A partly filled 4f shell has several states in r²SCAN, and a calculation can end in one that is up to 0.1 eV per atom above the lowest.", "r²SCAN can give a metal moments that are too large, or that the real one lacks, and can choose the wrong order.", "The moment on Ce is the spin alone, without the orbital moment, which opposes the spin and is usually larger."], "structure": {"cell": {"a": 9.968, "b": 12.425, "c": 5.878}, "sites": [["Ce", "8j", 0.23, 0.3637, 0], ["Ru", "4a", 0, 0, 0.25], ["Ru", "8j", 0.0957, 0.646, 0], ["Ge", "4b", 0.5, 0, 0.25], ["Ge", "8g", 0, 0.2108, 0.25], ["Ge", "8j", 0.1685, 0.0918, 0]], "relaxed_in": "r²SCAN", "before_relaxation": {"source": "a calculated one from the Open Quantum Materials Database", "space_group": "Ibam", "cell": {"a": 10.085, "b": 12.593, "c": 5.936}, "sites": [["Ce", "8j", 0.2318, 0.3641, 0], ["Ru", "4a", 0, 0, 0.25], ["Ru", "8j", 0.094, 0.6451, 0], ["Ge", "4b", 0.5, 0, 0.25], ["Ge", "8g", 0, 0.2112, 0.25], ["Ge", "8j", 0.1691, 0.0919, 0]]}}, "values": {"formation_energy_eV_per_atom": -0.673, "energy_above_hull_meV_per_atom": 0, "cohesive_energy_eV_per_atom": 5.3, "band_gap_eV": 0.0, "states_at_fermi_level_per_eV_per_atom": 0.6, "unenhanced_sommerfeld_coefficient_mJ_per_K2_per_mol_of_atoms": 1.42, "density_g_per_cm3": 8.64, "volume_Å3_per_atom": 18.2, "magnetic_order": "antiferromagnetic", "kind_of_order_is_decided_in_this_method": true, "net_moment_μB_per_formula_unit": 0.0, "dimensions_of_bonding": 3, "is_polar": false, "nearest_neighbours_Å": {"Ru–Ge": 2.45, "Ce–Ge": 3.01}, "neighbours": {"Ce": "10 Ge at 3.01 to 3.43 Å and 6 Ru at 3.21 to 3.50 Å", "Ru1": "6 Ge (4 at 2.51 and 2 at 2.62 Å), 2 Ru at 2.94 Å and 4 Ce at 3.50 Å", "Ru2": "5 Ge (1 at 2.45, 2 at 2.50 and 2 at 2.52 Å) and 4 Ce (1 at 3.21, 2 at 3.23 and 1 at 3.25 Å)", "Ge1": "4 Ru at 2.52 Å, 2 Ge at 2.94 Å and 4 Ce at 3.21 Å", "Ge2": "3 Ru (2 at 2.50 and 1 at 2.62 Å), 4 Ge (2 at 2.68 and 2 at 2.94 Å) and 4 Ce (2 at 3.20 and 2 at 3.32 Å)", "Ge3": "3 Ru (1 at 2.45 and 2 at 2.51 Å), 2 Ge at 2.68 Å and 4 Ce (1 at 3.01, 2 at 3.16 and 1 at 3.43 Å)"}, "lowest_mixture_of_other_formulas": [{"formula": "CeRuGe3", "space_group": "Pm-3n", "share_of_atoms": 0.5, "formation_energy_eV_per_atom": -0.622, "structure_is_from": "the Materials Project"}, {"formula": "CeRu2Ge2", "space_group": "I4/mmm", "share_of_atoms": 0.5, "formation_energy_eV_per_atom": -0.716, "structure_is_from": "the Materials Project"}], "energy_above_that_mixture_meV_per_atom": -4}, "notes_on_the_results": {"notes": ["Learned potentials relaxed some other structures of this formula and put them higher, and DFT didn't calculate them, so one may still be lower. The nearest is in space group P4/mnc, and is estimated to lie about 15 meV per atom higher.", "The relaxed crystal is itself among the listed phases, one built by analogy with a form of Sm₂Ru₃Ge₅."]}, "run_times": {"relaxation_and_ground_state": ["r²SCAN single point (20 atoms, 32 k-points, spin-polarised): 38 s on 4 vCPUs (AMD EPYC).", "r²SCAN single point (20 atoms, 144 k-points, light settings): 10 s on 16 vCPUs (AMD EPYC).", "r²SCAN relaxation, 5 runs (spin-polarised): from 5.8 min (20 atoms, 135 k-points, 6 steps) to 42 min (40 atoms, 144 k-points, 6 steps) on 16 vCPUs (AMD EPYC), summing to 1.7 h.", "r²SCAN single point, 12 runs (spin-polarised): from 88 s to 7.0 min (both of those: 20 atoms, 144 k-points, light settings) on 16 vCPUs, summing to 45 min.", "r²SCAN single point, 2 runs (spin-polarised): 12 min (40 atoms, 144 k-points) and 13 min (20 atoms, 288 k-points) on 32 vCPUs.", "r²SCAN relaxation, with its SCF unconverged (20 atoms, 135 k-points, spin-polarised): 6.1 min on 16 vCPUs (AMD EPYC).", "r²SCAN single point, with its SCF unconverged (20 atoms, 288 k-points, spin-polarised): 12 min on 16 vCPUs (AMD EPYC).", "r²SCAN single point with band energies (40 atoms, 144 k-points, bands at 87 k-points, spin-polarised): 31 min on 16 vCPUs (AMD EPYC).", "Together these used 66 vCPU-hours."]}}